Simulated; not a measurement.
{"series": "On CuCl₂(001), one Cu atom takes one SCH₃ after another", "what_changes": "their number", "about": "These values are gathered from the members' own records, and the series may have further members that aren't given here. A pair of members is compared in the methods that have both. The methods disagree on it if two put it in opposite orders, each by more than any stated margin, and it's otherwise too close to tell if one is within that margin. Signs are counted likewise. A percentage is null where the mean size is within the margin. Agreement between methods doesn't show that they're right.", "quantities": [{"quantity": "the energy to take up the last ligand from its acid, in eV", "methods_and_checks": ["A model of a step in thermal atomic layer etching. Materials and reagents are varied systematically, so this pair needn't be a known or workable etch. Each value is the energy of its equation's right side less the left, so a large positive one is a very unfavourable step. What isn't in square brackets is a gas. Each gas is the one written molecule, though some would condense or form dimers, as those of Al and Ga do strongly. Plane-wave PAW DFT, with no zero-point terms. Learned potentials proposed the structures, r²SCAN+rVV10 converged them, and any other method is a single point on those. RPBE has no dispersion term, so can put a state that dispersion binds, as it does a large adsorbed molecule, far too high. This sort missed our check against the temperatures at which chlorosilanes and TiCl₄ begin to etch fluoride powders, which tests only an order. Over 17 cases, the energy of an atom's whole removal from one flat face in r²SCAN+rVV10 put 28 of 38 like pairs (74%) in the measured order, where the mark was 75% and chance gives 50%. Those cases rest on seven slabs, and no other ligand or sort of surface was tested. With two or more ligands on the atom, one search alone can miss a far lower form. "], "members": [{"member": "1", "note": "[surface] + CH₃SH → [Cu with 1 SCH₃] + HCl. RPBE and rev-vdW-DF2 are less sure here.", "r²SCAN+rVV10": -0.27, "HSE06-D3(BJ)": -0.26, "rev-vdW-DF2": -0.41, "RPBE": -0.06}, {"member": "2", "note": "[Cu with 1 SCH₃] + CH₃SH → [Cu with 2 SCH₃] + HCl. RPBE and rev-vdW-DF2 are less sure here.", "r²SCAN+rVV10": -0.22, "HSE06-D3(BJ)": -0.2, "rev-vdW-DF2": -0.34, "RPBE": 0.0}], "agreement": {"margin": 0.03, "all methods but RPBE": {"on_each_member's_sign": {"agree": 2, "disagree": 0}, "on_each_pair's_order": {"agree": 1, "disagree": 0}}, "all methods": {"on_each_member's_sign": {"agree": 1, "disagree": 0, "too_close_to_tell": 1}, "on_each_pair's_order": {"agree": 1, "disagree": 0}}, "HSE06-D3(BJ) against r²SCAN+rVV10": {"on_each_member's_sign": {"agree": 2, "disagree": 0}, "on_each_pair's_order": {"agree": 1, "disagree": 0}, "mean_difference": 0.015, "mean_absolute_difference_as_percent_of_the_mean_size": 6.1, "mean_absolute_difference_in_changes_between_members_as_percent_of_their_mean_size": 20.0}, "rev-vdW-DF2 against r²SCAN+rVV10": {"on_each_member's_sign": {"agree": 2, "disagree": 0}, "on_each_pair's_order": {"agree": 1, "disagree": 0}, "mean_difference": -0.13, "mean_absolute_difference_as_percent_of_the_mean_size": 53.1, "mean_absolute_difference_in_changes_between_members_as_percent_of_their_mean_size": 40.0}, "RPBE against r²SCAN+rVV10": {"on_each_member's_sign": {"agree": 1, "disagree": 0, "too_close_to_tell": 1}, "on_each_pair's_order": {"agree": 1, "disagree": 0}, "mean_difference": 0.215, "mean_absolute_difference_as_percent_of_the_mean_size": 87.8, "mean_absolute_difference_in_changes_between_members_as_percent_of_their_mean_size": 20.0}}}, {"quantity": "the energy for the atom to leave with its ligands, in eV", "methods_and_checks": ["A model of a step in thermal atomic layer etching. Materials and reagents are varied systematically, so this pair needn't be a known or workable etch. Each value is the energy of its equation's right side less the left, so a large positive one is a very unfavourable step. What isn't in square brackets is a gas. Each gas is the one written molecule, though some would condense or form dimers, as those of Al and Ga do strongly. Plane-wave PAW DFT, with no zero-point terms. Learned potentials proposed the structures, r²SCAN+rVV10 converged them, and any other method is a single point on those. RPBE has no dispersion term, so can put a state that dispersion binds, as it does a large adsorbed molecule, far too high. This sort missed our check against the temperatures at which chlorosilanes and TiCl₄ begin to etch fluoride powders, which tests only an order. Over 17 cases, the energy of an atom's whole removal from one flat face in r²SCAN+rVV10 put 28 of 38 like pairs (74%) in the measured order, where the mark was 75% and chance gives 50%. Those cases rest on seven slabs, and no other ligand or sort of surface was tested. With two or more ligands on the atom, one search alone can miss a far lower form. "], "members": [{"member": "1", "note": "[Cu with 1 SCH₃] → [vacancy] + CuCl(SCH₃). HSE06-D3(BJ), RPBE and rev-vdW-DF2 are less sure here.", "r²SCAN+rVV10": 3.61, "HSE06-D3(BJ)": 3.82, "rev-vdW-DF2": 2.93, "RPBE": 1.09}, {"member": "2", "note": "[Cu with 2 SCH₃] → [vacancy] + Cu(SCH₃)₂. HSE06-D3(BJ), RPBE and rev-vdW-DF2 are less sure here.", "r²SCAN+rVV10": 4.07, "HSE06-D3(BJ)": 4.3, "rev-vdW-DF2": 3.44, "RPBE": 1.3}], "agreement": {"margin": 0.03, "all methods but RPBE": {"on_each_member's_sign": {"agree": 2, "disagree": 0}, "on_each_pair's_order": {"agree": 1, "disagree": 0}}, "all methods": {"on_each_member's_sign": {"agree": 2, "disagree": 0}, "on_each_pair's_order": {"agree": 1, "disagree": 0}}, "HSE06-D3(BJ) against r²SCAN+rVV10": {"on_each_member's_sign": {"agree": 2, "disagree": 0}, "on_each_pair's_order": {"agree": 1, "disagree": 0}, "mean_difference": 0.22, "mean_absolute_difference_as_percent_of_the_mean_size": 5.7, "mean_absolute_difference_in_changes_between_members_as_percent_of_their_mean_size": 4.3}, "rev-vdW-DF2 against r²SCAN+rVV10": {"on_each_member's_sign": {"agree": 2, "disagree": 0}, "on_each_pair's_order": {"agree": 1, "disagree": 0}, "mean_difference": -0.655, "mean_absolute_difference_as_percent_of_the_mean_size": 17.1, "mean_absolute_difference_in_changes_between_members_as_percent_of_their_mean_size": 10.9}, "RPBE against r²SCAN+rVV10": {"on_each_member's_sign": {"agree": 2, "disagree": 0}, "on_each_pair's_order": {"agree": 1, "disagree": 0}, "mean_difference": -2.65, "mean_absolute_difference_as_percent_of_the_mean_size": 68.9, "mean_absolute_difference_in_changes_between_members_as_percent_of_their_mean_size": 54.3}}}, {"quantity": "the energy of the whole removal from this site, in eV", "methods_and_checks": ["A model of a step in thermal atomic layer etching. Materials and reagents are varied systematically, so this pair needn't be a known or workable etch. Each value is the energy of its equation's right side less the left, so a large positive one is a very unfavourable step. What isn't in square brackets is a gas. Each gas is the one written molecule, though some would condense or form dimers, as those of Al and Ga do strongly. Plane-wave PAW DFT, with no zero-point terms. Learned potentials proposed the structures, r²SCAN+rVV10 converged them, and any other method is a single point on those. RPBE has no dispersion term, so can put a state that dispersion binds, as it does a large adsorbed molecule, far too high. This sort missed our check against the temperatures at which chlorosilanes and TiCl₄ begin to etch fluoride powders, which tests only an order. Over 17 cases, the energy of an atom's whole removal from one flat face in r²SCAN+rVV10 put 28 of 38 like pairs (74%) in the measured order, where the mark was 75% and chance gives 50%. Those cases rest on seven slabs, and no other ligand or sort of surface was tested. With two or more ligands on the atom, one search alone can miss a far lower form. "], "members": [{"member": "1", "note": "[surface] + CH₃SH → [vacancy] + CuCl(SCH₃) + HCl. HSE06-D3(BJ), RPBE and rev-vdW-DF2 are less sure here.", "r²SCAN+rVV10": 3.34, "HSE06-D3(BJ)": 3.55, "rev-vdW-DF2": 2.52, "RPBE": 1.03}, {"member": "2", "note": "[surface] + 2 CH₃SH → [vacancy] + Cu(SCH₃)₂ + 2 HCl. HSE06-D3(BJ), RPBE and rev-vdW-DF2 are less sure here.", "r²SCAN+rVV10": 3.58, "HSE06-D3(BJ)": 3.83, "rev-vdW-DF2": 2.7, "RPBE": 1.24}], "agreement": {"margin": 0.03, "all methods but RPBE": {"on_each_member's_sign": {"agree": 2, "disagree": 0}, "on_each_pair's_order": {"agree": 1, "disagree": 0}}, "all methods": {"on_each_member's_sign": {"agree": 2, "disagree": 0}, "on_each_pair's_order": {"agree": 1, "disagree": 0}}, "HSE06-D3(BJ) against r²SCAN+rVV10": {"on_each_member's_sign": {"agree": 2, "disagree": 0}, "on_each_pair's_order": {"agree": 1, "disagree": 0}, "mean_difference": 0.23, "mean_absolute_difference_as_percent_of_the_mean_size": 6.6, "mean_absolute_difference_in_changes_between_members_as_percent_of_their_mean_size": 16.7}, "rev-vdW-DF2 against r²SCAN+rVV10": {"on_each_member's_sign": {"agree": 2, "disagree": 0}, "on_each_pair's_order": {"agree": 1, "disagree": 0}, "mean_difference": -0.85, "mean_absolute_difference_as_percent_of_the_mean_size": 24.6, "mean_absolute_difference_in_changes_between_members_as_percent_of_their_mean_size": 25.0}, "RPBE against r²SCAN+rVV10": {"on_each_member's_sign": {"agree": 2, "disagree": 0}, "on_each_pair's_order": {"agree": 1, "disagree": 0}, "mean_difference": -2.32, "mean_absolute_difference_as_percent_of_the_mean_size": 67.2, "mean_absolute_difference_in_changes_between_members_as_percent_of_their_mean_size": 12.5}}}, {"quantity": "the energy of the whole removal from the bulk crystal, in eV", "methods_and_checks": ["A model of a step in thermal atomic layer etching. Materials and reagents are varied systematically, so this pair needn't be a known or workable etch. Each value is the energy of its equation's right side less the left, so a large positive one is a very unfavourable step. What isn't in square brackets is a gas. Each gas is the one written molecule, though some would condense or form dimers, as those of Al and Ga do strongly. Plane-wave PAW DFT, with no zero-point terms. Learned potentials proposed the structures, r²SCAN+rVV10 converged them, and any other method is a single point on those. RPBE has no dispersion term, so can put a state that dispersion binds, as it does a large adsorbed molecule, far too high. This sort missed our check against the temperatures at which chlorosilanes and TiCl₄ begin to etch fluoride powders, which tests only an order. Over 17 cases, the energy of an atom's whole removal from one flat face in r²SCAN+rVV10 put 28 of 38 like pairs (74%) in the measured order, where the mark was 75% and chance gives 50%. Those cases rest on seven slabs, and no other ligand or sort of surface was tested. With two or more ligands on the atom, one search alone can miss a far lower form. "], "members": [{"member": "1", "note": "[Cu's share of the crystal] + CH₃SH → CuCl(SCH₃) + HCl.", "r²SCAN+rVV10": 1.79, "HSE06-D3(BJ)": 1.96, "rev-vdW-DF2": 1.29, "RPBE": 0.3}, {"member": "2", "note": "[Cu's share of the crystal] + 2 CH₃SH → Cu(SCH₃)₂ + 2 HCl.", "r²SCAN+rVV10": 2.03, "HSE06-D3(BJ)": 2.24, "rev-vdW-DF2": 1.47, "RPBE": 0.51}], "agreement": {"margin": 0.03, "all methods but RPBE": {"on_each_member's_sign": {"agree": 2, "disagree": 0}, "on_each_pair's_order": {"agree": 1, "disagree": 0}}, "all methods": {"on_each_member's_sign": {"agree": 2, "disagree": 0}, "on_each_pair's_order": {"agree": 1, "disagree": 0}}, "HSE06-D3(BJ) against r²SCAN+rVV10": {"on_each_member's_sign": {"agree": 2, "disagree": 0}, "on_each_pair's_order": {"agree": 1, "disagree": 0}, "mean_difference": 0.19, "mean_absolute_difference_as_percent_of_the_mean_size": 9.9, "mean_absolute_difference_in_changes_between_members_as_percent_of_their_mean_size": 16.7}, "rev-vdW-DF2 against r²SCAN+rVV10": {"on_each_member's_sign": {"agree": 2, "disagree": 0}, "on_each_pair's_order": {"agree": 1, "disagree": 0}, "mean_difference": -0.53, "mean_absolute_difference_as_percent_of_the_mean_size": 27.7, "mean_absolute_difference_in_changes_between_members_as_percent_of_their_mean_size": 25.0}, "RPBE against r²SCAN+rVV10": {"on_each_member's_sign": {"agree": 2, "disagree": 0}, "on_each_pair's_order": {"agree": 1, "disagree": 0}, "mean_difference": -1.5, "mean_absolute_difference_as_percent_of_the_mean_size": 78.8, "mean_absolute_difference_in_changes_between_members_as_percent_of_their_mean_size": 12.5}}}]}